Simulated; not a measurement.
{"formula": "K3Ta2AsS11", "space_group": "Cc", "property": "relaxed structure and ground state", "method": {"name": "PBE+D3", "program": "dft", "in_general": "The crystal is relaxed with density functional theory in a plane-wave PAW code, using PBE+D3, with spin. That is PBE, a GGA functional, with the D3(BJ) correction for dispersion forces. DFT starts from a learned potential's guess (PET-MAD or PET-OMat) where that lies near the starting structure, and from the starting structure too where the guess goes far. A few collinear magnetic orders are tried wherever a moment survives, and the relaxation keeps the starting symmetry unless such an order lowers it. All this is at 0 K, for perfectly ordered crystals, without zero-point energy, spin–orbit coupling or a Hubbard U."}, "structure": {"cell": {"a": 14.287, "b": 12.328, "c": 9.377, "beta": 100.03}, "sites": [["K", "4a", 0, 0.0671, 0], ["K", "4a", 0.1214, 0.4169, 0.7545], ["K", "4a", 0.2436, 0.0771, 0.6645], ["Ta", "4a", 0.2007, 0.2297, 0.2761], ["Ta", "4a", 0.3866, 0.2919, 0.0885], ["As", "4a", 0.4641, 0.151, 0.8198], ["S", "4a", 0.0375, 0.1692, 0.6798], ["S", "4a", 0.0952, 0.3086, 0.0667], ["S", "4a", 0.1189, 0.3498, 0.4281], ["S", "4a", 0.1299, 0.0774, 0.3313], ["S", "4a", 0.2028, 0.2062, 0.0146], ["S", "4a", 0.3005, 0.4634, 0.0339], ["S", "4a", 0.3083, 0.409, 0.2455], ["S", "4a", 0.3361, 0.2474, 0.4793], ["S", "4a", 0.3684, 0.1605, 0.302], ["S", "4a", 0.3983, 0.3167, 0.8293], ["S", "4a", 0.3981, 0.0948, 0.0152]], "relaxed_in": "PBE+D3", "starting_structure": "a measured one from the Crystallography Open Database", "before_relaxation": {"space_group": "Cc", "cell": {"a": 14.257, "b": 12.415, "c": 9.451, "beta": 100.12}, "sites": [["K", "4a", 0, 0.0671, 0], ["K", "4a", 0.1236, 0.4172, 0.7559], ["K", "4a", 0.2477, 0.0752, 0.6657], ["Ta", "4a", 0.2015, 0.2287, 0.2781], ["Ta", "4a", 0.3895, 0.2894, 0.094], ["As", "4a", 0.4659, 0.1484, 0.8279], ["S", "4a", 0.0386, 0.1686, 0.6828], ["S", "4a", 0.0967, 0.3052, 0.0686], ["S", "4a", 0.1202, 0.3489, 0.4289], ["S", "4a", 0.1321, 0.0787, 0.3321], ["S", "4a", 0.2045, 0.2043, 0.0201], ["S", "4a", 0.3028, 0.4581, 0.035], ["S", "4a", 0.3089, 0.4073, 0.2439], ["S", "4a", 0.336, 0.2475, 0.4804], ["S", "4a", 0.3691, 0.1612, 0.3073], ["S", "4a", 0.3999, 0.3108, 0.8359], ["S", "4a", 0.4057, 0.0947, 0.0237]]}}, "values": {"volume_Å3_per_atom": 23.92, "density_g_per_cm3": 3.7, "formation_energy_eV_per_atom": -0.882, "band_gap_eV": 1.79, "least_direct_gap_eV": 1.86, "magnetic_order": "none"}, "measured": ["Measured at 100 K: a = 14.257 Å, b = 12.415 Å, c = 9.451 Å and β = 100.12° (Bera et al., Journal of the American Chemical Society, 2008; COD 4101693). The relaxed volume is 1.2% smaller. In the measured cell, the relaxed fractional coordinates put every atom within 0.09 Å of its measured place."], "notes_on_the_results": {"notes": ["Relaxed K₃Ta₂AsS₁₁: space group Cc, 34 atoms in the primitive cell, 23.92 Å³ per atom, 3.70 g/cm³", "Neighbours: K1 has 11 S at 3.19 to 3.91 Å and 1 Ta at 3.91 Å [1 more S at 4.13 Å]. K2 has 11 S at 3.16 to 3.85 Å and 1 As at 3.77 Å [1 more S at 4.09 Å]. K3 has 10 S at 3.10 to 3.85 Å and 1 As at 3.36 Å [2 more S at 4.23 to 4.24 Å]. Ta1 has 7 S at 2.24 to 2.74 Å [distorted TaS₇ pentagonal bipyramid]. Ta2 has 7 S at 2.23 to 2.80 Å [distorted TaS₇ pentagonal bipyramid]. As has 3 S (1 at 2.26, 1 at 2.27 and 1 at 2.31 Å) and 2 K at 3.36 and 3.77 Å. S1 and S4 have 1 Ta at 2.23 to 2.24 Å and 4 K at 3.10 to 3.38 Å. S2 has 1 S at 2.11 Å, 1 Ta at 2.46 Å (S–S–Ta 65°) and 3 K (1 at 3.29, 1 at 3.30 and 1 at 3.80 Å). S3 has 1 As at 2.27 Å, 1 Ta at 2.48 Å (As–S–Ta 105°) and 2 K at 3.16 and 3.31 Å. S5 has 1 S at 2.11 Å, 2 Ta at 2.47 and 2.80 Å and 4 K at 3.35 to 3.78 Å. S6 and S8 have 1 S at 2.08 to 2.10 Å, 1 Ta at 2.46 to 2.48 Å (S–S–Ta 65 to 66°) and 2 K at 3.16 to 3.38 Å. S7 and S9 have 1 S at 2.08 to 2.10 Å, 2 Ta at 2.47 to 2.74 Å and 2 K at 3.32 to 3.84 Å. S10 and S11 have 1 As at 2.26 to 2.31 Å, 1 Ta at 2.48 to 2.54 Å (As–S–Ta 89 to 92°) and 3 K at 3.52 to 3.91 Å. The shortest Ta–Ta distance is 3.52 Å and K–K 3.97 Å.", "Formation energy: −0.882 eV per atom, from bcc K (space group Im-3m), bcc Ta (space group Im-3m), grey As (space group R-3m) and orthorhombic S₈ (space group Fddd).", "Magnetism: no moments survive from a start with parallel spins.", "Band gap (PBE+D3): 1.79 eV, indirect, from a point near k = (0, 0.67, 0) to a point near k = (0.84, 0, −0.58). The least direct gap is 1.86 eV, at a point near k = (0.71, 0.05, 0.38). Here k is in the reciprocal axes of the conventional cell."]}, "run_times": {"this_calculation": ["The learned potential PET-MAD, first guess at the structure, which DFT may not use (34 atoms): 16 s on 4 vCPUs (AMD EPYC).", "PBE+D3 single point (34 atoms, 12 k-points, spin-polarised): 31 s on 4 vCPUs (AMD EPYC).", "PBE+D3 single point (34 atoms, 48 k-points): 29 s on 16 vCPUs (Intel Xeon).", "PBE+D3 relaxation (34 atoms, 12 k-points, 8 steps): 15 s on 16 vCPUs (AMD EPYC).", "PBE+D3 single point with band energies, 3 runs (34 atoms, 12 k-points): from 42 s (bands at 45 k-points) to 63 s (bands at 58 k-points) on 16 vCPUs (Intel Xeon), summing to 2.5 min.", "s-dftd3, D3 dispersion energies at several volumes (34 atoms): 2 s on 4 vCPUs (AMD EPYC).", "Together these used 56 vCPU-minutes."]}}